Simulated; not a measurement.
{"formula": "Mg4Zn2Al", "space_group": "R-3m", "property": "Bader charges", "method": {"name": "r²SCAN, with Bader's analysis of the density", "program": "our DFT code", "known_error": "In our tests on over 100 crystals, our DFT code's and VASP's mean charges of an element differed by 0.01 e in the median, and by about 0.3 e at most, in perchlorates, where our DFT code's match a calculation with all the electrons."}, "notes": ["Sites are numbered by element in the order of the structure's list, and are given only where an element's atoms differ by 0.05 e or more.", "A Bader charge is not an oxidation state: in a salt it's usually smaller, and in an alloy it also counts how the atoms share the space.", "Our own script averages the atoms' charges, and gives any maximum of the density on a bond between two like atoms of a non-metal or metalloid to those atoms.", "Electrons between the atoms, as in an electride, count as an atom's unless the density has a maximum there."], "structure": {"cell": {"a": 4.607, "c": 22.238}, "sites": [["Mg", "6c", 0, 0, 0.1302], ["Mg", "6c", 0, 0, 0.384], ["Zn", "6c", 0, 0, 0.2543], ["Al", "3a", 0, 0, 0]], "relaxed_in": "r²SCAN", "starting_structure": "a calculated one from the Alexandria database"}, "values": {"mean_charges_e": {"Mg": 1.45, "Zn": -2.25, "Al": -1.3}, "charges_of_unlike_sites_e": {"Mg1": 1.41, "Mg2": 1.49}, "mean_basin_volumes_Å3": {"Mg": 7.9, "Zn": 37.7, "Al": 29.3}}, "ground_state": {"method": "r²SCAN", "program": "our DFT code", "energy_above_hull_meV_per_atom": 94, "magnetic_order": "none"}, "run_times": {"this_property": ["Our DFT code, r²SCAN single point with Bader charges (7 atoms, 864 k-points): 18 s on 4 vCPUs (AMD EPYC)."]}}